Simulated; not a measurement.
{"formula": "Li2ScNpTe4", "space_group": "P2/m", "property": "band gap", "method": {"name": "HSE06, without phonons or spin–orbit coupling", "program": "dft", "known_error": "We have no test on such magnets, and in our tests on four magnetic dioxides of actinides HSE06 missed the measured gap by 0.3 eV on average."}, "notes": ["Spin–orbit coupling, which is left out, splits the 5f bands of neptunium, and may change this gap markedly.", "HSE06 with spin–orbit coupling isn't set up here for magnets.", "Coordinates of k are in the reciprocal axes of the conventional cell.", "The remaining notes are on the crystal's structure and ground state.", "A partly filled 5f shell has several states in r²SCAN, and a calculation can end in one that is up to 0.1 eV per atom above the lowest, with another gap and another ranking of the magnetic orders.", "The ground state's moments on neptunium are the spins alone, without the orbital moments that spin–orbit coupling brings. The real moments on neptunium, and their order, may be quite different, or they may vanish.", "r²SCAN+rVV10 can choose the wrong magnetic order, or give one to a crystal that really has none."], "caution": "Some of these results are doubtful; see the notes after them.", "structure": {"cell": {"a": 7.443, "b": 4.288, "c": 7.402, "beta": 109.43}, "sites": [["Li", "1a", 0, 0, 0], ["Li", "1e", 0.5, 0.5, 0], ["Sc", "1f", 0, 0.5, 0.5], ["Np", "1g", 0.5, 0, 0.5], ["Te", "2m", 0.234, 0, 0.7476], ["Te", "2n", 0.2319, 0.5, 0.2433]], "relaxed_in": "r²SCAN+rVV10", "starting_structure": "a calculated one from the Alexandria database"}, "values": {"band_gap_eV": 0.88, "gap_type": "direct", "valence_top_at": "Γ", "conduction_bottom_at": "Γ", "least_direct_gap_eV": 0.88, "band_gap_with_spin_orbit_eV": null}, "ground_state": {"method": "r²SCAN+rVV10", "program": "dft", "energy_above_hull_meV_per_atom": 33, "band_gap_eV": 0.24, "band_gap_with_spin_orbit_eV": 0.0, "magnetic_order": "ferromagnetic"}, "notes_on_the_results": {"notes": ["Both edges belong to the majority spin.", "The valence bands are as high at the zone-boundary point k = (0, 0, 0.5), to within 0.01 eV.", "HSE06's state is the lower of two that were found with the d or f orbitals filled differently, by 11 meV per atom."]}, "run_times": {"this_property": ["HSE06 single point with band energies, 3 runs (8 atoms, 45 k-points, spin-polarised): from 2.4 min to 6.1 min (both of those: bands at 8 k-points) on 16 vCPUs (Intel Xeon), summing to 11 min.", "PBEsol+U single point, 2 runs (8 atoms, 12 k-points, spin-polarised): 10 to 72 s each on 4 vCPUs (Intel Xeon).", "PBEsol+U search for the lowest filling of the orbitals (8 atoms, 12 k-points, spin-polarised, light settings): 85 s on 4 vCPUs (Intel Xeon).", "Together these used 3.2 vCPU-hours."]}}